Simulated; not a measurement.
{"formula": "ScHf2ZrAs4", "space_group": "P2/m", "property": "orbital make-up of the electronic states", "method": {"name": "r²SCAN, with Löwdin's projections of the states", "program": "our DFT code", "known_error": "In our tests on 61 crystals, our DFT code and VASP agreed within 0.05 eV on a centre and 1 point on a share nine times in ten, but another choice of orbitals often changes a share by 10 to 60% of itself, and typically moves a centre by 0.1 eV, or by 0.3 for an early metal's d and 0.7 for a metal's p."}, "notes": ["Our DFT code projects the states on free atoms' orbitals, made orthogonal by Löwdin's method, and our own script averages over energy, so counts and shares are approximate.", "A shell's centre is the mean energy of the middle 80% of its filled states, over all its element's atoms, and its marks are the means around their 10% and 90% points. Its count includes its share of the bonds, so a formally empty shell has one too.", "Energies are from the Fermi level, and states are counted down to −17 eV. A shell may have gaps between its marks, so its centre is a mean and needn't be a level. Weight in a distant band can pull a mark far out, and the centre too.", "Densities of states are of both spins, and are converged to about 5%, except beside narrow peaks and in dips. Those at the Fermi level are averaged over about 0.1 eV, so beside a steep edge they take in its tail.", "The rest of the states lies in shells that aren't named, such as most elements' outer s, or in no orbital, as between the atoms. Most metals' empty p shells aren't projected on, so their neighbours' counts and shares take in part of that weight.", "The d shell of Sc is wide enough to take in part of the neighbours' states, so its weight in the filled states and at the Fermi level can be too high.", "These states are calculated without spin–orbit coupling, which would split Hf 5d."], "structure": {"cell": {"a": 6.648, "b": 3.832, "c": 6.655, "beta": 109.36}, "sites": [["Sc", "1a", 0, 0, 0], ["Hf", "1e", 0.5, 0.5, 0], ["Hf", "1g", 0.5, 0, 0.5], ["Zr", "1f", 0, 0.5, 0.5], ["As", "2m", 0.2532, 0, 0.7527], ["As", "2n", 0.2522, 0.5, 0.2492]], "relaxed_in": "r²SCAN", "starting_structure": "a calculated one from the Alexandria database"}, "values": {"filled_shells": {"Sc 3d": {"electrons_per_atom": 1.9, "centre_eV": -3.22, "lower_mark_eV": null, "upper_mark_eV": -0.5}, "Hf 5d": {"electrons_per_atom": 3.0, "centre_eV": null, "lower_mark_eV": null, "upper_mark_eV": -0.6}, "Zr 4d": {"electrons_per_atom": 3.1, "centre_eV": -3.39, "lower_mark_eV": null, "upper_mark_eV": -0.4}, "As 4s": {"electrons_per_atom": 1.5, "centre_eV": -12.06, "lower_mark_eV": -12.9, "upper_mark_eV": -10.6}, "As 4p": {"electrons_per_atom": 3.9, "centre_eV": -4.08, "lower_mark_eV": -5.8, "upper_mark_eV": -2.4}}, "states_at_the_fermi_level_per_eV_per_atom": 0.42, "mean_states_per_eV_per_atom_in_ranges_from_the_fermi_level": {"−1.5 to 0 eV": 0.25, "−0.3 to 0 eV": 0.37, "0 to 0.3 eV": 0.45, "0 to 1.5 eV": 0.7}, "shares_at_the_fermi_level_percent": {"Hf 5d": 40, "Zr 4d": 27, "Sc 3d": 14, "As 4p": 13, "As 4s": 1, "the rest": 5}, "states_at_the_fermi_level_per_eV_per_atom_of_its_element": {"Sc 3d": 0.46, "Hf 5d": 0.68, "Zr 4d": 0.91, "As 4s": 0.008, "As 4p": 0.11}}, "ground_state": {"method": "r²SCAN", "program": "our DFT code", "energy_above_hull_meV_per_atom": 43, "magnetic_order": "none"}, "notes_on_the_results": {"notes": ["Part of Hf 5d lies far down, among the s bands, which pull its lower mark down to −9.6 eV, and can pull its centre too, which comes out at −3.80 eV, so neither is given as a value.", "Part of Sc 3d lies far down, among the s bands, which pull its lower mark down to −8.2 eV, so that isn't given as a value.", "Part of Zr 4d lies far down, among the s bands, which pull its lower mark down to −8.4 eV, so that isn't given as a value.", "Within 1.5 eV of the Fermi level the density of states, per eV and atom and averaged over about 0.1 eV, is highest (1.15) at the upper end of that range. Within 1.5 eV of the Fermi level it is lowest (0.11) at the lower end of that range."]}, "run_times": {"this_property": ["Our DFT code, r²SCAN single point with density of states (8 atoms, 324 k-points, 2,057-point k-mesh for the density of states): 40 s on 16 vCPUs (AMD EPYC)."]}}